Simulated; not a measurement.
{"formula": "RbFe(SeO4)2", "space_group": "P321", "property": "electric field gradients and quadrupole couplings", "method": {"name": "r²SCAN+U (U = 2.5 eV on Fe)", "program": "dft", "known_error": "In our tests on 74 crystals, none a known magnet or with a U, 83 quadrupole couplings lay typically 10% from the measured ones, but small ones can be far off, and in four salts with nearly degenerate d orbitals Fe's Mössbauer splittings were mostly 1.6 to 3 times too large."}, "notes": ["The gradients are for atoms at rest. Vzz is the tensor's principal value of largest size. A coupling is the size of eQVzz/h, for the isotope's tabulated quadrupole moment Q (Stone, IAEA, INDC(NDS)-0833, 2021). A site's number counts its element's sites in the structure's order.", "The gradients are those of the magnetic state, whose order, uneven filling of the orbitals or slight distortion can give a site a gradient or an asymmetry that the structure's symmetry forbids. Where it makes a site's atoms differ, the largest is given. An NQR line leaves out the hyperfine field of that order, which would split it.", "The remaining notes are on the crystal's structure and ground state.", "A real form can lie above another if it is made at high pressure or temperature. DFT can also misrank two forms, as r²SCAN puts rutile above anatase, and hcp Co above bcc.", "In our tests on oxides, the gap in r²SCAN with a U missed measured ones by 0.5 eV on average, and was about as often too wide as too narrow.", "r²SCAN+U can choose the wrong magnetic order, or give one to a crystal that really has none."], "caution": "The crystal's structure or ground state is in some doubt; see the notes after the results.", "values": {"sites": {"Rb": {"Vzz_1e21_V_per_m2": 3.32, "asymmetry": 0.0, "Vzz_axis": "along c", "isotope": "87Rb", "quadrupole_coupling_size_MHz": 10.7, "highest_NQR_line_MHz": 5.35}, "Fe": {"Vzz_1e21_V_per_m2": -3.05, "asymmetry": 0.0}, "Se": {"Vzz_1e21_V_per_m2": -7.23, "asymmetry": 0.0}, "O1": {"Vzz_1e21_V_per_m2": 18.1, "asymmetry": 0.0, "isotope": "17O", "quadrupole_coupling_size_MHz": 11.2, "highest_NQR_line_MHz": 3.36}, "O2": {"Vzz_1e21_V_per_m2": 17.4, "asymmetry": 0.23, "isotope": "17O", "quadrupole_coupling_size_MHz": 10.8, "highest_NQR_line_MHz": 3.2}}}, "structure": {"cell": {"a": 5.11, "c": 8.518}, "sites": [["Rb", "1a", 0, 0, 0], ["Fe", "1b", 0, 0, 0.5], ["Se", "2d", "1/3", "2/3", 0.2847], ["O", "2d", "1/3", "2/3", 0.095], ["O", "6g", 0.0699, 0.7384, 0.3478]], "relaxed_in": "r²SCAN+U (U = 2.5 eV on Fe)", "starting_structure": "a calculated one from the Materials Project"}, "ground_state": {"method": "r²SCAN+U", "program": "dft", "energy_above_hull_meV_per_atom": 48, "magnetic_order": "ferromagnetic", "kind_of_order_is_decided_in_this_method": false}, "notes_on_the_results": {"notes": ["The remaining notes are on the crystal's structure and ground state.", "The crystal lies 48 meV per atom above another structure of this formula, one from Alexandria in space group R-3.", "The magnetic order is undecided, since the lowest states are too close to rank with confidence."]}, "run_times": {"this_property": ["r²SCAN+U single point with electric field gradients (12 atoms, 288 k-points, spin-polarised): 58 s on 4 vCPUs (AMD EPYC)."]}}